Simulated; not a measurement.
{"formula": "InGa2N3", "space_group": "Cmc2_1", "property": "effective masses", "method": {"name": "r²SCAN without spin–orbit coupling or phonons, as the bare bands' conductivity masses, averaged over each edge's carriers at 300 K", "program": "The DFT code and BoltzTraP2 26.3.1", "known_error": "In our tests against HSE06 with spin–orbit coupling, r²SCAN's mean masses were 8% off for the electrons of 12 semiconductors and 13% off for the holes of nine, which were mostly too light."}, "notes": ["A carrier's mass is the harmonic mean over directions.", "The distance to the next band is the least at one k-point, among the states within 0.1 eV of the edge.", "The remaining notes are on the crystal's structure and ground state.", "The gap in r²SCAN is typically 20 to 30% too narrow, by our tests."], "structure": {"cell": {"a": 9.919, "b": 5.72, "c": 5.335}, "sites": [["In", "4a", 0, 0.1751, 0], ["Ga", "8b", 0.1705, 0.3366, 0.4968], ["N", "4a", 0, 0.1926, 0.5935], ["N", "8b", 0.1804, 0.3467, 0.1304]], "relaxed_in": "r²SCAN", "starting_structure": "a calculated one from the Materials Project"}, "values": {"electron_mass_mₑ": 0.14, "electron_masses_by_direction_mₑ": {"along c": 0.14, "along b": 0.15, "along a": 0.15}, "electron_density_of_states_mass_mₑ": 0.14, "effective_density_of_conduction_states_at_300_K_per_cm3": 1.3e+18, "conduction_bottom_at": "Γ", "distance_to_the_next_conduction_band_eV": 2.58, "hole_mass_mₑ": 1.5, "hole_masses_by_direction_mₑ": {"along a": 1.4, "along b": 1.4, "along c": 1.8}, "hole_density_of_states_mass_mₑ": 2.3, "effective_density_of_valence_states_at_300_K_per_cm3": 8.9e+19, "valence_top_at": "Γ", "distance_to_the_next_valence_band_eV": 0.0}, "ground_state": {"method": "r²SCAN", "program": "dft", "energy_above_hull_meV_per_atom": 12, "magnetic_order": "none"}, "notes_on_the_results": {"notes": ["Two bands meet at the valence top."]}, "run_times": {"this_property": ["r²SCAN single point with band energies, 2 runs (12 atoms, 72 k-points): 11 s (bands at 72 k-points) and 11 s (bands at 84 k-points) on 4 vCPUs (AMD EPYC).", "r²SCAN single point with band energies, 4 runs (12 atoms, 72 k-points): from 8 s (bands at 122 k-points) to 10 s (bands at 320 k-points) on 16 vCPUs (AMD EPYC), summing to 36 s.", "BoltzTraP2, band interpolation and Boltzmann transport (12 atoms, 4 bands, 398 irreducible k-points): 18 s on 4 vCPUs (AMD EPYC).", "Together these used 12 vCPU-minutes."]}}